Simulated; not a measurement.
{"formula": "SmScO3", "space_group": "Pnma", "property": "the band gap in LAK, TASK, mTASK or HLE17, semilocal stand-ins for a hybrid", "method": {"name": "a meta-GGA made for gaps, starting from the crystal as relaxed in r²SCAN", "program": "VASP 6.6.1", "settings": {"functional": "HLE17"}, "run_in": "HLE17", "in_general": "Each meta-GGA is self-consistent on the ground state's structure and magnetic order, without spin–orbit coupling. In our tests against measured gaps, mean errors for s–p semiconductors and wide-gap insulators were: TASK +0.1 and −0.5 eV, mTASK +0.4 and +0.5, LAK −0.2 and −2.4, HLE17 −0.3 and −1.7, and r²SCAN −0.6 and −2.5. All were low for oxides with empty d shells, and TASK averaged −0.7 in oxides and fluorides. VASP gives the levels, and our own scripts find the band edges. Any check in GPAW calls Libxc through a wrapper of our own for LAK and HLE17, and makes some of its PAW files afresh.", "caveats": ["HLE17's authors scaled its exchange and correlation empirically, partly to match semiconductors' measured band gaps, and this crystal may have been among those used.", "Our PAW files hold the 4f electrons of Sm in the core, as those of a trivalent ion, so its 4f moments and levels are left out unless a method treats that shell by name."]}, "values": {"band_gap_in_HLE17_in_eV": 4.72, "excess_of_the_least_direct_gap_over_the_band_gap_in_HLE17_in_eV": 0}, "structure": {"cell": {"a": 5.774, "b": 7.966, "c": 5.513}, "sites": [["Sm", "4c", 0.0603, 0.25, 0.4825], ["Sc", "4a", 0, 0, 0], ["O", "4c", 0.4542, 0.25, 0.6167], ["O", "8d", 0.1971, 0.5612, 0.6952]], "relaxed_in": "r²SCAN", "starting_structure": "a measured one from the Crystallography Open Database"}, "notes_on_the_results": {"notes": ["Band gap in HLE17, by VASP, on the structure that r²SCAN gave: 4.72 eV, direct, at Γ.", "Band gap in r²SCAN itself, by our DFT code in the ground state: 4.99 eV, direct, at Γ."]}, "run_times": {"this_calculation": ["VASP, HLE17 ground state and band-edge search (20 atoms, 36 k-points): 13 min on 16 vCPUs (AMD EPYC)."]}}